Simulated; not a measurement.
{"formula": "Ti3VIr", "space_group": "Pm-3m", "property": "relaxed structure and formation energy", "method": {"name": "r²SCAN", "program": "dft", "known_error": "On magnetic metals in our tests, it missed measured formation enthalpies by 0.08 eV per atom and volumes by 2% on average. Its competing phases and elements may have used any of our builds. Put on one zero, their energies agreed within 0.13 meV per atom in nine of ten, but about one magnetic run in fifty ended in another state."}, "notes": ["A learned potential took the relaxation's first steps, and DFT finished it. No distortion of lower symmetry was looked for, except any that an order of spins or orbitals brings, so the crystal may be unstable against one.", "The values with spin–orbit coupling rest on a further run, with no atom moved and the spins started along c. All the others leave it out.", "The hull is built from a list of measured and predicted phases of these elements, in the same method. Most of those were relaxed by a learned potential and then loosely by DFT, which in a few left the potential's cell as it was.", "In our tests the cohesive energies of 22 transition metals missed by 0.4 eV per atom on average, and a compound carries its elements' errors in proportion.", "The states at the Fermi level are averaged over about 0.1 eV.", "A label such as Ti1 counts that element's sites, in the structure's order.", "The formation energy is relative to ω-Ti (lower in r²SCAN than its usual form), bcc V and fcc Ir.", "Our list of phases has no other structure of this formula, so none was compared.", "r²SCAN can give a metal moments that are too large, or that the real one lacks, and can choose the wrong order."], "structure": {"cell": {"a": 6.228}, "sites": [["Ti", "1a", 0, 0, 0], ["Ti", "8g", 0.2599, 0.2599, 0.2599], ["V", "3d", 0.5, 0, 0], ["Ir", "3c", 0, 0.5, 0.5]], "relaxed_in": "r²SCAN", "before_relaxation": {"source": "a calculated one from the Alexandria database", "space_group": "Pm-3m", "cell": {"a": 6.208}, "sites": [["Ti", "1a", 0, 0, 0], ["Ti", "8g", 0.2565, 0.2565, 0.2565], ["V", "3d", 0.5, 0, 0], ["Ir", "3c", 0, 0.5, 0.5]]}}, "values": {"formation_energy_eV_per_atom": -0.487, "energy_above_hull_meV_per_atom": 46, "cohesive_energy_eV_per_atom": 5.66, "band_gap_eV": 0.0, "states_at_fermi_level_per_eV_per_atom": 0.73, "unenhanced_sommerfeld_coefficient_mJ_per_K2_per_mol_of_atoms": 1.73, "density_g_per_cm3": 7.98, "volume_Å3_per_atom": 16.11, "magnetic_order": "ferrimagnetic", "kind_of_order_is_decided_in_this_method": true, "net_moment_μB_per_formula_unit": 1.33, "formation_energy_with_spin_orbit_eV_per_atom": -0.491, "band_gap_with_spin_orbit_eV": 0.0, "states_at_fermi_level_with_spin_orbit_per_eV_per_atom": 0.73, "dimensions_of_bonding": 3, "is_polar": false, "nearest_neighbours_Å": {"Ti–Ir": 2.66, "Ti–V": 2.73, "Ti–Ti": 2.8}, "neighbours": {"Ti1": "8 Ti at 2.80 Å and 6 V at 3.11 Å", "Ti2": "3 Ir at 2.66 Å, 3 V at 2.73 Å and 7 Ti (1 at 2.80, 3 at 2.99 and 3 at 3.24 Å)", "V": "10 Ti (8 at 2.73 and 2 at 3.11 Å) and 4 Ir at 3.11 Å", "Ir": "8 Ti at 2.66 Å and 4 V at 3.11 Å [distorted cuboctahedron]"}, "lowest_mixture_of_other_formulas": [{"formula": "Ti2VIr", "space_group": "Fm-3m", "share_of_atoms": 0.8, "formation_energy_eV_per_atom": -0.667, "structure_is_from": "the Materials Project"}, {"formula": "Ti", "share_of_atoms": 0.2}], "energy_above_that_mixture_meV_per_atom": 46}, "run_times": {"relaxation_and_ground_state": ["The learned potential PET-OMat, first guess at the structure, which DFT may not use (15 atoms): 13 s on 4 vCPUs (AMD EPYC).", "r²SCAN single point (15 atoms, 54 k-points, spin-polarised): 39 s on 4 vCPUs (Intel Xeon).", "r²SCAN single point (30 atoms, 128 k-points, spin-polarised, light settings): 2.1 min on 16 vCPUs (Intel Xeon).", "r²SCAN relaxation, 2 runs (15 atoms, 256 k-points, spin-polarised, 5 steps): 30 to 40 s each on 16 vCPUs (Intel Xeon).", "r²SCAN single point, 3 runs (15 atoms, 256 k-points, light settings): from 17 s to 30 s (spin-polarised) on 4 vCPUs (Intel Xeon), summing to 76 s.", "r²SCAN single point, 4 runs (15 atoms, spin-polarised): from 9 s (256 k-points, light settings) to 37 s (360 k-points) on 16 vCPUs, summing to 1.8 min.", "r²SCAN single point with band energies (15 atoms, 500 k-points, bands at 44 k-points, spin-polarised): 29 s on 16 vCPUs (Intel Xeon).", "r²SCAN single point with density of states (15 atoms, 5×5×5 k-mesh, 10×10×10 k-mesh for the density of states, spin-polarised): 19 s on 16 vCPUs (Intel Xeon).", "r²SCAN+SOC single point with density of states (15 atoms, 5×5×5 k-mesh, 10×10×10 k-mesh for the density of states): 79 s on 16 vCPUs (Intel Xeon).", "Together these used 2.1 vCPU-hours."]}}